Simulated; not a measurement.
{"formula": "Sr3CaBr8", "space_group": "R-3m", "property": "electric field gradients and quadrupole couplings", "method": {"name": "r²SCAN+rVV10", "program": "dft", "known_error": "In our tests on 74 crystals, 83 quadrupole couplings of various elements lay typically 10% from the measured ones, and within 25% four times in five, though small ones can be far off."}, "notes": ["The gradients are for atoms at rest. Vzz is the tensor's principal value of largest size. A coupling is the size of eQVzz/h, for the isotope's tabulated quadrupole moment Q (Stone, IAEA, INDC(NDS)-0833, 2021). A site's number counts its element's sites in the structure's order.", "The remaining notes are on the crystal's structure and ground state.", "The gap of a halide in r²SCAN+rVV10 is typically 25 to 35% too narrow, by our tests."], "caution": "Some of these results are doubtful; see the notes after them.", "values": {"sites": {"Sr": {"Vzz_1e21_V_per_m2": 3.65, "asymmetry": 0.03, "isotope": "87Sr", "quadrupole_coupling_size_MHz": 27.0, "highest_NQR_line_MHz": 4.49}, "Ca": {"Vzz_1e21_V_per_m2": 1.13, "asymmetry": 0.0, "isotope": "43Ca", "quadrupole_coupling_size_MHz": 1.11, "highest_NQR_line_MHz": 0.238}, "Br1": {"Vzz_1e21_V_per_m2": -2.22, "asymmetry": 0.0, "Vzz_axis": "along c", "isotope": "79Br", "quadrupole_coupling_size_MHz": 16.5, "highest_NQR_line_MHz": 8.27}, "Br2": {"Vzz_1e21_V_per_m2": 3.51, "asymmetry": 0.98, "isotope": "79Br", "quadrupole_coupling_size_MHz": 26.2, "highest_NQR_line_MHz": 15.1}}}, "structure": {"cell": {"a": 9.032, "c": 17.873}, "sites": [["Sr", "9d", 0.5, 0, 0.5], ["Ca", "3b", 0, 0, 0.5], ["Br", "6c", 0, 0, 0.2519], ["Br", "18h", 0.16, 0.84, 0.585]], "relaxed_in": "r²SCAN+rVV10", "starting_structure": "a calculated one from the Alexandria database"}, "ground_state": {"method": "r²SCAN+rVV10", "program": "dft", "energy_above_hull_meV_per_atom": 47, "magnetic_order": "none"}, "notes_on_the_results": {"notes": ["By Löwdin's projections, Br1's p orbital along the axis of Vzz holds 1.82 electrons, and the two across it 1.80 each on average; Br2's p orbital along the axis of Vzz holds 1.81 electrons, and the two across it 1.83 each on average. These counts move charge from anions to cations, so they compare only between sites with like neighbours, and to about 0.03 electron. In our tests an imbalance of under 0.2 electron followed the gradient poorly.", "Where the asymmetry is near 1, Vzz's sign and axis say little."]}, "run_times": {"this_property": ["r²SCAN+rVV10 single point with electric field gradients (12 atoms, 80 k-points): 21 s on 4 vCPUs (Intel Xeon).", "r²SCAN+rVV10 single point (12 atoms, 80 k-points): 22 s on 4 vCPUs (Intel Xeon).", "Together these used 2.9 vCPU-minutes."]}}